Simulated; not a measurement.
{"formula": "La5RuIr2", "space_group": "Cm", "property": "relaxed structure and formation energy", "method": {"name": "r²SCAN", "program": "our DFT code", "known_error": "On alloys and other crystals with few anions or none in our tests, it missed measured formation enthalpies by 0.05 eV per atom and volumes by 1.5% on average. Its competing phases and elements may have used any of our builds. Put on one zero, their energies agreed within 0.13 meV per atom in nine of ten, but about one magnetic run in fifty ended in another state."}, "notes": ["The values with spin–orbit coupling rest on a further run, with no atom moved. All the others leave it out. In our tests on six compounds, our DFT code and VASP differed by 0.01 eV per atom on average in the coupling's effect on the formation energy.", "The hull is built from a list of measured and predicted phases of these elements, in the same method. Most of those were relaxed by a learned potential and then loosely by DFT, which in a few left the potential's cell as it was.", "In our tests the cohesive energies of 22 transition metals missed by 0.4 eV per atom on average, and a compound carries its elements' errors in proportion.", "The states at the Fermi level are averaged over about 0.1 eV.", "A label such as La1 counts that element's sites, in the structure's order.", "The formation energy is relative to double hcp La, hcp Ru and fcc Ir.", "Our list of phases has no other structure of this formula, so none was compared."], "structure": {"cell": {"a": 13.074, "b": 5.782, "c": 9.11, "beta": 132.92}, "sites": [["La", "2a", 0, 0, 0], ["La", "2a", 0.1635, 0, 0.536], ["La", "2a", 0.3557, 0, 0.1443], ["La", "2a", 0.5764, 0, 0.7647], ["La", "2a", 0.7966, 0, 0.3882], ["Ru", "2a", 0.267, 0, 0.3904], ["Ir", "2a", 0.0793, 0, 0.7627], ["Ir", "2a", 0.868, 0, 0.1443]], "relaxed_in": "r²SCAN", "before_relaxation": {"source": "a calculated one from the Alexandria database", "space_group": "Cm", "cell": {"a": 13.049, "b": 5.804, "c": 9.138, "beta": 133.23}, "sites": [["La", "2a", 0, 0, 0], ["La", "2a", 0.1648, 0, 0.5432], ["La", "2a", 0.3611, 0, 0.1538], ["La", "2a", 0.577, 0, 0.7668], ["La", "2a", 0.7949, 0, 0.3879], ["Ru", "2a", 0.2713, 0, 0.3903], ["Ir", "2a", 0.0811, 0, 0.7674], ["Ir", "2a", 0.871, 0, 0.1509]]}}, "values": {"formation_energy_eV_per_atom": -0.552, "energy_above_hull_meV_per_atom": 33, "cohesive_energy_eV_per_atom": 5.58, "band_gap_eV": 0.0, "states_at_fermi_level_per_eV_per_atom": 0.5, "unenhanced_sommerfeld_coefficient_mJ_per_K2_per_mol_of_atoms": 1.18, "density_g_per_cm3": 7.77, "volume_Å3_per_atom": 31.52, "magnetic_order": "none", "formation_energy_with_spin_orbit_eV_per_atom": -0.524, "band_gap_with_spin_orbit_eV": 0.0, "states_at_fermi_level_with_spin_orbit_per_eV_per_atom": 0.52, "dimensions_of_bonding": 3, "is_polar": true, "nearest_neighbours_Å": {"La–Ru": 2.46, "La–Ir": 2.79}, "neighbours": {"La1": "2 Ir at 2.79 and 2.97 Å, 1 Ru at 2.82 Å and 2 La at 3.77 and 3.88 Å", "La2": "1 Ru at 2.46 Å and 2 Ir at 2.93 and 2.98 Å", "La3": "3 Ir (1 at 2.83 and 2 at 2.90 Å), 1 Ru at 3.15 Å and 1 La at 3.88 Å", "La4": "3 Ir (2 at 2.89 and 1 at 2.92 Å) and 1 Ru at 3.03 Å", "La5": "2 Ir at 2.85 and 2.94 Å and 2 Ru at 2.92 Å", "Ru": "6 La (1 at 2.46 and 5 at 2.82 to 3.15 Å) [octahedron, uneven bonds, angles 81 to 101°]", "Ir1 and Ir2": "6 La at 2.79 to 2.98 Å [octahedron, angles 81 to 100°]"}, "lowest_mixture_of_other_formulas": [{"formula": "La5Ir3", "space_group": "P4/ncc", "share_of_atoms": 0.667, "formation_energy_eV_per_atom": -0.729, "structure_is_from": "the Materials Project"}, {"formula": "La2Ru", "space_group": "Pnma", "share_of_atoms": 0.25, "formation_energy_eV_per_atom": -0.319, "structure_is_from": "OQMD"}, {"formula": "LaRu", "space_group": "P6_3/mmc", "share_of_atoms": 0.083, "formation_energy_eV_per_atom": -0.244, "structure_is_from": "OQMD"}], "energy_above_that_mixture_meV_per_atom": 33}, "notes_on_the_results": {"notes": ["DFT reaches this structure both by itself and after a learned potential has taken the relaxation's first steps. No distortion of lower symmetry was looked for, except any that an order of spins or orbitals brings, so the crystal may be unstable against one.", "No lower state came from starting with parallel spins."]}, "run_times": {"relaxation_and_ground_state": ["The learned potential PET-MAD, first guess at the structure, which DFT may not use (8 atoms): 16 s on 4 vCPUs (Intel Xeon).", "Our DFT code, r²SCAN single point, 3 runs (8 atoms): from 21 s (144 k-points, light settings) to 36 s (45 k-points, spin-polarised) on 4 vCPUs (AMD EPYC), summing to 83 s.", "Our DFT code, r²SCAN single point, 3 runs (8 atoms): from 17 s (144 k-points, spin-polarised, light settings) to 20 s (360 k-points) on 16 vCPUs (AMD EPYC), summing to 56 s.", "Our DFT code, r²SCAN relaxation, 2 runs (8 atoms): 23 s (160 k-points, 5 steps) and 28 s (180 k-points, 10 steps) on 16 vCPUs (AMD EPYC).", "Our DFT code, r²SCAN relaxation (8 atoms, 60 k-points, 5 steps): 25 s on 4 vCPUs (AMD EPYC).", "Our DFT code, r²SCAN single point with band energies (8 atoms, 180 k-points, bands at 242 k-points): 22 s on 16 vCPUs (AMD EPYC).", "Our DFT code, r²SCAN single point with density of states (8 atoms, 75 k-points, 600-point k-mesh for the density of states): 18 s on 16 vCPUs (AMD EPYC).", "Our DFT code, r²SCAN+SOC single point with density of states (8 atoms, 75 k-points, 600-point k-mesh for the density of states): 62 s on 16 vCPUs (AMD EPYC).", "Together these used 64 vCPU-minutes."]}}